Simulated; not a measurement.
{"formula": "Cu2AlSe2S", "space_group": "Cc", "property": "surface energy and work function", "of": {"face": "(0 0 1)", "terminations": ["Se2S, with CuAl at 0.73 Å beneath it as cut", "Cu, with CuAl at 0.15 Å beneath it as cut"]}, "method": {"name": "r²SCAN on a slab", "program": "dft", "known_error": "In our r²SCAN tests, work functions were 0.2 eV too low on average and up to 0.7 (37 faces of 16 crystals), and five elements' mean surface energies within 21% of measurement; compounds' are untested."}, "notes": ["The surface stress is rough: in our test on one face of a metal, it went from 0.8 to 1.9 N/m with the mesh and the thickness.", "The cut breaks 2.6 Al–Se (2.42 Å), 2.6 Cu–S (2.25 Å) and 2.6 Cu–Se (2.38 Å) bonds per nm², for the two new faces together.", "The slab's two sides differ, so its energy and stress are their means, and any pair of numbers is in the order of the terminations.", "The slab is bare and stoichiometric. A learned potential (PET-OMat) chose its cut and starting positions, from which r²SCAN relaxed it, with its middle held. A reconstruction may have been missed, and no other thickness was tried."], "caution": "Some of these results are doubtful; see the notes after them.", "structure": {"cell": {"a": 6.703, "b": 11.546, "c": 6.661, "beta": 110.46}, "sites": [["Cu", "4a", 0, 0.0747, 0], ["Cu", "4a", 0.0199, 0.2401, 0.5213], ["Al", "4a", 0.0379, 0.4143, 0.026], ["Se", "4a", 0.3925, 0.0833, 0.139], ["Se", "4a", 0.3975, 0.2539, 0.6406], ["S", "4a", 0.3954, 0.4174, 0.1402]], "relaxed_in": "r²SCAN", "starting_structure": "a calculated one from the Open Quantum Materials Database", "slab": {"atoms": 24, "thickness_A": 12.5, "surface_cell": {"a": 6.68, "b": 6.68, "gamma": 119.7}}}, "values": {"mean_surface_energy_J_per_m2": 0.57, "work_function_eV": [6.29, 5.25], "mean_tensile_surface_stress_averaged_over_directions_N_per_m": 0.0, "outer_atoms_move_out_from_slab_middle_A": [{"S": -0.09, "Se": 0.02}, {"Cu": -1.08}]}, "ground_state": {"method": "r²SCAN", "program": "dft", "energy_above_hull_meV_per_atom": 16, "magnetic_order": "none"}, "notes_on_the_results": {"notes": ["Relaxing moves Al atoms by up to 1.4 Å, so the values are of a face that has rearranged, and may no longer end as it was cut."]}, "run_times": {"this_property": ["The learned potential PET-OMat, first guess at the structure, which DFT may not use (12 atoms): 7 s on 4 vCPUs (Intel Xeon).", "The learned potential PET-OMat, screening and relaxations of candidate slabs, 3 runs (at most 112 atoms): from 83 s (1 face) to 5.0 min (14 faces) on 16 vCPUs (Intel Xeon), summing to 7.8 min.", "r²SCAN relaxation in a fixed cell, 4 runs (24 atoms, 36 k-points, cell with vacuum, 5 steps): 38 to 99 s each on 16 vCPUs, summing to 4.6 min.", "r²SCAN single point, 7 runs: from 48 s (12 atoms, 891 k-points) to 2.4 min (12 atoms, 972 k-points) on 16 vCPUs, summing to 9.8 min.", "Together these used 5.9 vCPU-hours.", "These runs were for 4 cuts of its faces together."]}}